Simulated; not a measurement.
{"formula": "YInWO6", "space_group": "P4_2nm", "property": "Seebeck coefficient against doping and temperature", "of": {"carriers": "holes"}, "method": {"name": "Boltzmann equation at a constant relaxation time, on HSE06's bands with spin–orbit coupling, as our own script fitted them to its levels and r²SCAN's", "program": "The DFT code and BoltzTraP2 26.3.1", "known_error": "In our only tests with gaps over 1 eV in r²SCAN, on three oxides and TiCoSb, whose gaps reach 2.2 eV, it fell short of all 14 measured coefficients, typically by a third. Our checks add no k-points between the lines that a note describes, so a value can occasionally be off by several times what they show, above all where many bands cross near an edge, as in a supercell."}, "notes": ["Each mass is that of one parabolic band with as many holes and the same conductivity or Seebeck coefficient.", "The values without an axis are for grains of all orientations side by side.", "While one sign of carrier conducts, the coefficient depends on how the relaxation time changes with energy, and not on its length. The second set of values has scattering in proportion to the density of states, which in doped crystals missed measurements by more, nearly always falling short, and sometimes had the wrong sign.", "Doping only moves the Fermi level in the static crystal's bands, which is crude at 10²¹ per cm³. Phonon drag and polarons are left out, and whether the crystal can be so doped or so heated isn't calculated.", "The remaining notes are on the crystal's structure and ground state.", "The gap in r²SCAN is typically 20 to 30% too narrow, by our tests."], "caution": "Some of these results are doubtful; see the notes after them.", "values": {"net_doping_per_cm3": [1e+18, 1e+19, 1e+20, 1e+21], "seebeck_coefficient_microvolt_per_K": {"300 K": [602, 405, 214, 64], "600 K": [692, 493, 298, 122], "900 K": [746, 548, 351, 167]}, "seebeck_coefficient_with_scattering_by_density_of_states_microvolt_per_K": {"300 K": [553, 356, 169, 29], "600 K": [637, 439, 244, 69], "900 K": [685, 487, 290, 104]}, "seebeck_coefficient_by_axis_microvolt_per_K": {"a": {"300 K": [603, 406, 216, 70], "600 K": [697, 499, 303, 130], "900 K": [755, 556, 360, 176]}, "c": {"300 K": [600, 402, 212, null], "600 K": [680, 482, 286, 104], "900 K": [726, 528, 330, 142]}}, "conductivity_over_relaxation_time_1e18_per_ohm_m_s": {"300 K": [0.012, 0.12, 1.1, 10], "600 K": [0.01, 0.1, 1.0, 9.1], "900 K": [0.009, 0.09, 0.89, 7.9]}, "conductivity_over_relaxation_time_by_axis_1e18_per_ohm_m_s": {"a": {"300 K": [0.012, 0.12, 1.1, 10], "600 K": [0.011, 0.11, 1.1, 9.6], "900 K": [0.0094, 0.094, 0.93, 8.6]}, "c": {"300 K": [0.012, 0.12, 1.2, 9.8], "600 K": [0.01, 0.1, 1.0, 8.1], "900 K": [0.0081, 0.081, 0.79, 6.6]}}, "fermi_level_below_the_valence_band_top_eV": {"300 K": [-0.12, -0.06, 0.01, 0.14], "600 K": [-0.29, -0.17, -0.05, 0.12], "900 K": [-0.49, -0.31, -0.13, 0.08]}, "conductivity_mass_in_electron_masses": {"300 K": [2.4, 2.4, 2.5, 2.8], "600 K": [2.7, 2.7, 2.7, 3.1], "900 K": [3.1, 3.1, 3.2, 3.6]}, "seebeck_mass_in_electron_masses": {"300 K": [2.3, 2.3, 2.3, 2.2], "600 K": [2.3, 2.3, 2.3, 2.3], "900 K": [2.4, 2.4, 2.4, 2.4]}, "highest_power_factor_over_relaxation_time_1e10_W_per_m_K2_s": {"300 K": 6.1, "600 K": 14, "900 K": 22}, "doping_at_that_power_factor_per_cm3": {"300 K": 3e+20, "600 K": 6e+20, "900 K": 1e+21}, "seebeck_coefficient_at_that_power_factor_microvolt_per_K": {"300 K": 139, "600 K": 156, "900 K": 167}, "gap_of_these_bands_eV": 3.84}, "structure": {"cell": {"a": 4.895, "c": 9.72}, "sites": [["Y", "2a", 0, 0, 0], ["In", "2a", 0, 0, 0.3306], ["W", "2a", 0, 0, 0.6669], ["O", "4c", 0.1806, 0.1806, 0.514], ["O", "4c", 0.1905, 0.1905, 0.8077], ["O", "4c", 0.2213, 0.2213, 0.1706]], "relaxed_in": "r²SCAN", "starting_structure": "a calculated one from the Alexandria database"}, "ground_state": {"method": "r²SCAN", "program": "dft", "energy_above_hull_meV_per_atom": 68, "magnetic_order": "none"}, "notes_on_the_results": {"notes": ["The bands are r²SCAN's, corrected by a fit to HSE06's own levels at 36 k-points. Near the edges the fit misses a point that is left out of it by about 2 meV, on average.", "The bands have a gap of 3.84 eV, against a gap of 2.81 eV in r²SCAN with spin–orbit coupling.", "Within 0.3 eV of their top, the valence bands have maxima at Γ (one valley).", "The sums count the calculated bands' states within 1.2 eV of the band edges, with BoltzTraP2's limit on the Fermi function's argument (fd._FD_XMAX) set to 60. For the second set, our script finds the mean squared velocity at each energy in bins of 0.005 meV, on up to eight randomly shifted k-meshes.", "BoltzTraP2 interpolated the bands from 265 k-points that symmetry leaves distinct, and misses further points near the edges by about 1 meV. The crystal's lattice planes lie up to 9.7 Å apart, so each k-point near a band edge was put on a line of 12 across the zone, at right angles to those planes. As a check, the sums were repeated with lines of half as many, and with a Fourier series that is smoother from one line to the next, each time with other random shifts. That changes the given tables of Seebeck coefficients and conductivities by 5% or less, with a coefficient's size taken as at least 86 μV/K and at most 500. Any that it changes by over 5%, or doesn't give, is null, as is an axis's coefficient wherever its conductivity is. So is any mass or power factor that rests on one, or itself changes by over 10%, or whose best doping isn't settled.", "The highest power factor is sought among the dopings of 10¹⁷ to 10²¹ per cm³ that give the coefficient the carriers' own sign, and leave the Fermi level within 0.5 eV of the gap. At 900 K it is still rising at one of those limits."]}, "run_times": {"this_property": ["r²SCAN+SOC single point with band energies, 6 runs (18 atoms, 75 k-points): from 14 s (bands at 3 k-points) to 24 s (bands at 54 k-points) on 16 vCPUs, summing to 1.9 min.", "Gaussian-process model of a hybrid's correction to the bands, 3 runs: 1 to 2 s each on 4 vCPUs (AMD EPYC), summing to 4 s.", "HSE06+SOC single point with band energies, 2 runs (18 atoms, 18 k-points, light settings): 4.7 min (bands at 12 k-points) and 5.5 min (bands at 18 k-points) on 16 vCPUs (Intel Xeon).", "r²SCAN+SOC single point with band energies, 2 runs (18 atoms, 75 k-points, bands at 82 k-points): 3.1 to 3.7 min each on 16 vCPUs (Intel Xeon).", "BoltzTraP2, band interpolation and Boltzmann transport, 3 runs (18 atoms): from 30 s (32 bands, 265 irreducible k-points) to 36 s (30 bands, 144 irreducible k-points) on 4 vCPUs (AMD EPYC), summing to 98 s.", "BoltzTraP2, band interpolation and search for valleys (18 atoms, 32 bands, 107 irreducible k-points): 3 s on 4 vCPUs (AMD EPYC).", "Together these used 5.2 vCPU-hours."]}}